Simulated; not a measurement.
{"formula": "Ru2Si", "space_group": "Cm", "property": "band gap", "method": {"name": "HSE06, without phonons or spin–orbit coupling", "program": "dft", "known_error": "In our tests HSE06 closed several narrow gaps, of up to 0.3 eV, and an optical one of 0.75 eV. A zero can also be false where the real crystal has a lower symmetry."}, "caution": "The crystal's structure or ground state is in some doubt; see the notes after the results.", "values": {"band_gap_eV": 0.0}, "structure": {"cell": {"a": 9.321, "b": 2.811, "c": 6.104, "beta": 96.69}, "sites": [["Ru", "2a", 0, 0, 0], ["Ru", "2a", 0.0904, 0, 0.5899], ["Ru", "2a", 0.3583, 0, 0.2962], ["Ru", "2a", 0.7274, 0, 0.9222], ["Si", "2a", 0.3804, 0, 0.6923], ["Si", "2a", 0.6385, 0, 0.2853]], "relaxed_in": "r²SCAN", "starting_structure": "a calculated one from the Alexandria database"}, "ground_state": {"method": "r²SCAN", "program": "dft", "energy_above_hull_meV_per_atom": 94, "band_gap_eV": 0.0, "magnetic_order": "none"}, "notes_on_the_results": {"notes": ["The remaining notes are on the crystal's structure and ground state.", "Another structure of this formula, one from the Materials Project in space group Pnma, lies 54 meV per atom below the crystal."]}, "run_times": {"this_property": ["HSE06 single point with band energies (6 atoms, 225 k-points, bands at 13 k-points): 20 s on 16 vCPUs (Intel Xeon)."]}}